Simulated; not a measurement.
{"formula": "PtS2", "space_group": "R-3m", "property": "Seebeck coefficient against doping and temperature", "of": {"carriers": "electrons"}, "method": {"name": "Boltzmann equation at a constant relaxation time, on r²SCAN's bands with spin–orbit coupling and without rVV10", "program": "The DFT code and BoltzTraP2 26.3.1", "known_error": "In our only tests with gaps over 1 eV in r²SCAN, on three oxides and TiCoSb, whose gaps reach 2.2 eV, it fell short of all 14 measured coefficients, typically by a third. Our checks add no k-points between the lines that a note describes, so a value can occasionally be off by several times what they show, above all where many bands cross near an edge, as in a supercell."}, "notes": ["Each mass is that of one parabolic band with as many electrons and the same conductivity or Seebeck coefficient. Those are of the electrons alone, and count the undoped crystal's own among them.", "The values without an axis are for grains of all orientations side by side.", "While one sign of carrier conducts, the coefficient depends on how the relaxation time changes with energy, and not on its length. The second set of values has scattering in proportion to the density of states, which in doped crystals missed measurements by more, nearly always falling short, and sometimes had the wrong sign.", "Doping only moves the Fermi level in the static crystal's bands, which is crude at 10²¹ per cm³. Phonon drag and polarons are left out, and whether the crystal can be so doped or so heated isn't calculated."], "caution": "Some of these results are doubtful; see the notes after them.", "values": {"net_doping_per_cm3": [1e+18, 1e+19, 1e+20, 1e+21], "seebeck_coefficient_microvolt_per_K": {"300 K": [-626, -428, -236, -85], "600 K": [-720, -522, -326, -146], "900 K": [-499, -562, -374, -184]}, "seebeck_coefficient_with_scattering_by_density_of_states_microvolt_per_K": {"300 K": [-567, -370, -182, -46], "600 K": [-660, -462, -267, -97], "900 K": [-439, -507, -320, -137]}, "seebeck_coefficient_by_axis_microvolt_per_K": {"a": {"300 K": [-627, -429, -237, -86], "600 K": [-722, -524, -328, -149], "900 K": [-465, -564, -377, -188]}, "c": {"300 K": [-623, -425, -234, -82], "600 K": [-715, -517, -321, -140], "900 K": [-590, -558, -366, -175]}}, "conductivity_over_relaxation_time_1e18_per_ohm_m_s": {"300 K": [0.054, 0.54, 5.4, 49], "600 K": [0.049, 0.49, 4.9, 45], "900 K": [0.094, 0.45, 4.4, 41]}, "conductivity_over_relaxation_time_by_axis_1e18_per_ohm_m_s": {"a": {"300 K": [0.056, 0.56, 5.6, 51], "600 K": [0.052, 0.52, 5.1, 48], "900 K": [0.1, 0.48, 4.6, 44]}, "c": {"300 K": [0.05, 0.5, 5.0, 44], "600 K": [0.044, 0.44, 4.4, 39], "900 K": [0.076, 0.39, 3.8, 35]}}, "undoped_seebeck_coefficient_microvolt_per_K": {"600 K": -487, "900 K": -341}, "undoped_seebeck_coefficient_with_scattering_by_density_of_states_microvolt_per_K": {"600 K": -545, "900 K": -280}, "undoped_seebeck_coefficient_by_axis_microvolt_per_K": {"a": {"600 K": -407, "900 K": -286}, "c": {"600 K": -717, "900 K": -503}}, "undoped_conductivity_over_relaxation_time_1e18_per_ohm_m_s": {"600 K": 0.0017, "900 K": 0.074}, "undoped_conductivity_over_relaxation_time_by_axis_1e18_per_ohm_m_s": {"a": {"600 K": 0.0019, "900 K": 0.084}, "c": {"600 K": 0.0014, "900 K": 0.056}}, "undoped_carriers_of_each_sign_per_cm3": {"600 K": 2.6e+16, "900 K": 1.2e+18}, "fermi_level_above_the_conduction_band_bottom_eV": {"300 K": [-0.12, -0.06, 0.01, 0.12], "600 K": [-0.3, -0.18, -0.06, 0.1], "900 K": [-0.46, -0.33, -0.15, 0.06]}, "conductivity_mass_in_electron_masses": {"300 K": [0.52, 0.52, 0.52, 0.58], "600 K": [0.57, 0.57, 0.58, 0.63], "900 K": [0.64, 0.64, 0.65, 0.69]}, "seebeck_mass_in_electron_masses": {"300 K": [2.8, 2.8, 2.8, 3.0], "600 K": [2.9, 2.9, 2.9, 2.9], "900 K": [2.8, 2.8, 2.8, 2.8]}, "highest_power_factor_over_relaxation_time_1e10_W_per_m_K2_s": {"300 K": 38, "600 K": 97, "900 K": 140}, "doping_at_that_power_factor_per_cm3": {"300 K": 4e+20, "600 K": 1e+21, "900 K": 1e+21}, "seebeck_coefficient_at_that_power_factor_microvolt_per_K": {"300 K": -131, "600 K": -149, "900 K": -184}, "gap_of_these_bands_eV": 1.03}, "structure": {"cell": {"a": 3.54, "c": 31.952}, "sites": [["Pt", "6c", 0, 0, 0.0805], ["S", "6c", 0, 0, 0.214], ["S", "6c", 0, 0, 0.3754]], "relaxed_in": "r²SCAN+rVV10", "starting_structure": "a calculated one from the Open Quantum Materials Database"}, "ground_state": {"method": "r²SCAN+rVV10", "program": "dft", "energy_above_hull_meV_per_atom": 0, "magnetic_order": "none"}, "notes_on_the_results": {"notes": ["The undoped crystal's own electrons and holes change the coefficient by 10 μV/K or more up to 10¹⁸ per cm³ at 900 K, and the second set's often at heavier doping and lower temperature too. Those values hang on the gap, and on giving electrons and holes the same relaxation time. r²SCAN usually makes a gap too narrow. HSE06 gives these bands a gap of 1.55 eV.", "The bands have a gap of 1.03 eV, against a gap of 0.99 eV without spin–orbit coupling.", "Within 0.3 eV of their bottom, the conduction bands have minima at a point near k = (0.27, 0.27, 0) (6 valleys) and at a point near k = (0, 0.27, 1.16) (6 valleys, 0.01 eV higher). Here k is in the reciprocal axes of the conventional cell. Valleys with a barrier of under 15 meV between them count as one. Where two bands cross, the interpolation can make the crossing look like a valley.", "The sums count the calculated bands' states within 1.2 eV of the band edges, with BoltzTraP2's limit on the Fermi function's argument (fd._FD_XMAX) set to 60. For the second set, our script finds the mean squared velocity at each energy in bins of 0.005 meV, on up to eight randomly shifted k-meshes.", "BoltzTraP2 interpolated the bands from 1,169 k-points that symmetry leaves distinct, and misses further points near the edges by about 1 meV. The crystal's lattice planes lie up to 10.7 Å apart, so each k-point near a band edge was put on a line of 12 across the zone, at right angles to those planes. As a check, the sums were repeated with lines of half as many, and with a Fourier series that is smoother from one line to the next, each time with other random shifts. That changes the given tables of Seebeck coefficients and conductivities by 1% or less, with a coefficient's size taken as at least 86 μV/K and at most 500.", "The undoped values hang on the gap, and the coefficient above all on the assumption that electrons and holes have the same relaxation time. At 600 K they hold only for a perfect crystal, since a real one's defects can outnumber so few carriers. At 300 K so few carriers cross the gap that they aren't given.", "The highest power factor is sought among the dopings of 10¹⁷ to 10²¹ per cm³ that give the coefficient the carriers' own sign, and leave the Fermi level within 0.5 eV of the gap. At 900 K it is still rising at one of those limits.", "The remaining notes are on the crystal's structure and ground state.", "At its size, the gap in r²SCAN+rVV10 is typically 20 to 40% too narrow, by our tests, and can be under half the real one."]}, "run_times": {"this_property": ["r²SCAN single point, 2 runs (6 atoms): 7 s (100 k-points) and 7 s (432 k-points) on 4 vCPUs (AMD EPYC).", "r²SCAN single point with band energies, 4 runs (6 atoms, 100 k-points): from 5 s (bands at 15 k-points) to 7 s (bands at 26 k-points) on 4 vCPUs (AMD EPYC), summing to 25 s.", "r²SCAN+SOC single point with band energies, 3 runs (6 atoms, 100 k-points): from 7 s (bands at 49 k-points) to 27 s (bands at 262 k-points) on 16 vCPUs (Intel Xeon), summing to 57 s.", "r²SCAN+SOC single point with band energies, 3 runs (6 atoms, 100 k-points, bands at 217 k-points): 28 to 83 s each on 4 vCPUs (Intel Xeon), summing to 3.1 min.", "BoltzTraP2, band interpolation and Boltzmann transport, 3 runs (6 atoms, 10 bands): from 17 s (961 irreducible k-points) to 22 s (1,169 irreducible k-points) on 4 vCPUs (AMD EPYC), summing to 60 s.", "BoltzTraP2, band interpolation and search for valleys (6 atoms, 10 bands, 524 irreducible k-points): 4 s on 4 vCPUs (AMD EPYC).", "Together these used 35 vCPU-minutes."]}}